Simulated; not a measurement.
{"formula": "AgInTeS", "space_group": "Cc", "property": "point defect", "of": {"defect": "interstitial H"}, "method": {"name": "r²SCAN+rVV10 supercell at one k-point, searched from several starting structures in PBEsol, corrected for its size, and set against HSE06's band edges", "program": "VASP 6.6.1, with our DFT code for the band edges and the permittivity, and pydefect 0.10.1 for the correction", "known_error": "Hydrogen's levels were 0.07 eV from measured ones on average in eight semiconductors; formation energies were 0.5 eV off for Schottky and Frenkel pairs, nearly all in halides, and a like calculation of neutral oxygen vacancies was 0.8 eV off."}, "notes": ["Charges from +1 to −1 were calculated, in a supercell of 48 atoms whose images lie 11.4 Å apart. There, at one mean-value k-point, away from Γ, VASP relaxed twelve defect structures with PBEsol, and then, with r²SCAN+rVV10, the best at each charge that the defect held. A relaxation stops, often at its first step in the second functional, once it is predicted to gain under 4 meV more in the first or 8 meV in the second, and that gain is counted. One that runs out of steps may have up to 50 meV left. The size correction (after Kumagai and Oba) uses a static permittivity of 10.8 to 12.1 by axis.", "H₂ is taken as no richer than at 1000 K and 1 bar, and all else is at 0 K. Steam and hydrogen's other gaseous compounds are counted only as solids at 0 K, so in a crystal that hydrogen reduces easily the true formation energy is higher.", "The remaining notes are on the crystal's structure and ground state.", "r²SCAN+rVV10 puts Cu's and Ag's filled d levels too high, so such a compound's gap is typically 0.6 to 1.1 eV too narrow, and can close."], "caution": "Some of these results are doubtful; see the notes after them.", "values": {"host_band_gap_eV": 1.15, "stable_charges": [1, -1], "further_charges_may_be_stable": true, "transition_levels": [{"charges": "+1/-1", "above_valence_band_eV": 1.09, "below_conduction_band_eV": 0.06}], "formation_energy_with_fermi_level_at_valence_band_top_eV": {"+1": 0.66, "-1": 2.84}, "formation_energy_with_fermi_level_in_mid_gap_eV": 1.23, "growth_for_these_energies": {"favours_the_defect": "most", "chemical_potentials_from_elements_at_0_K_eV": {"H": -0.71}, "in_equilibrium_with": ["H₂ gas at 1000 K and 1 bar"]}}, "structure": {"cell": {"a": 8.691, "b": 8.729, "c": 7.32, "beta": 124.99}, "sites": [["Ag", "4a", 0, 0.1568, 0], ["In", "4a", 0.0345, 0.3861, 0.5001], ["Te", "4a", 0.1433, 0.1172, 0.7469], ["S", "4a", 0.1464, 0.3856, 0.2531]], "relaxed_in": "r²SCAN+rVV10", "starting_structure": "a calculated one from the Open Quantum Materials Database"}, "ground_state": {"method": "r²SCAN+rVV10", "program": "our DFT code", "energy_above_hull_meV_per_atom": 34, "magnetic_order": "none"}, "repeats": [{"of": "the study of a defect", "report": ["With r²SCAN+rVV10, our DFT code recomputed the charge states that are stable or nearly so, on VASP's structures, with its own PAW files and elemental energies. The conditions of growth, the permittivity and HSE06's shift of the band edges weren't recomputed. Our DFT code's orbitals weren't examined, so VASP's runs decide which states count, and which of them move with a band edge. VASP's values are in brackets. Counting from the valence-band top, it has (+1/−1) at 1.10 eV (1.09 eV). The defect's formation energy in mid-gap is 1.23 eV (1.23 eV), and its cost as H⁺ at the valence-band top is 0.65 eV (0.66 eV)."], "run_times": {"this_calculation": ["Our DFT code, r²SCAN+rVV10 single point, 4 runs (1 k-point): from 24 s (48 atoms) to 64 s (49 atoms, spin-polarised) on 4 vCPUs (Intel Xeon), summing to 2.6 min.", "pydefect, finite-size charge corrections, 2 runs: 3 s each on 4 vCPUs (AMD EPYC).", "Our DFT code, r²SCAN+rVV10 single point with band energies, 2 runs (8 atoms, 80 k-points): 16 s (bands at 4 k-points) and 20 s (bands at 26 k-points) on 4 vCPUs (Intel Xeon).", "Together these used 13 vCPU-minutes."]}}], "notes_on_the_results": {"notes": ["Aligned by the mean electrostatic potential, HSE06's valence-band top lies 0.32 eV below r²SCAN+rVV10's, and its conduction-band bottom 0.19 eV above r²SCAN+rVV10's, whose gap is 0.64 eV with the supercell's settings. These values leave out spin–orbit coupling, which narrows the ground state's gap by 0.05 eV. Unless it is said below, a deep level stays put while those edges move, so its depth changes by that edge's shift.", "The level (+1/−1) takes more than one electron at once, but there the charge 0 lies 0.05 eV higher by a hydrogen-like estimate, so near that a negative U isn't shown.", "At a charge of +1, it has 1 S at 1.38 Å, and one Ag atom has moved 1.0 Å away from it. At a charge of −1, it has 1 In at 1.84 Å and 1 Ag at 2.03 Å.", "The level (+1/−1) lies so near the conduction-band bottom that the charge −1 may not be stable. Only its likeliest places were calculated, so a lower one may have been missed. Only the nearest neighbours are listed, so longer bonds may be left out."]}, "run_times": {"this_property": ["Our DFT code, r²SCAN single point, 2 runs (8 atoms): 7 s (45 k-points) and 15 s (180 k-points) on 4 vCPUs (AMD EPYC).", "Our DFT code, r²SCAN single point with band energies (8 atoms, 5×5×5 k-mesh, bands at 171 k-points): 21 s on 16 vCPUs (AMD EPYC).", "Our DFT code, r²SCAN single point with band energies (8 atoms, 5×5×5 k-mesh, bands at 5 k-points): 23 s on 4 vCPUs (AMD EPYC).", "Our DFT code, HSE06 single point with band energies (8 atoms, 75 k-points, bands at 1 k-point): 2.2 min on 16 vCPUs (AMD EPYC).", "Our DFT code, HSE06 single point (8 atoms, 75 k-points): 1.8 min on 16 vCPUs (AMD EPYC).", "Our DFT code, r²SCAN single point with band energies (8 atoms, 80 k-points, bands at 4 k-points): 12 s on 4 vCPUs (AMD EPYC).", "Our DFT code, r²SCAN DFPT Γ-point phonons, permittivity and Born charges with their ground state (8 atoms, 180 k-points, further k-points of its own for the field's response): 2.6 min on 16 vCPUs (AMD EPYC).", "pydefect, finite-size charge corrections, 18 runs: 2 s each on 4 vCPUs (Intel Xeon), summing to 36 s.", "Its runs, timed or not, include those on the perfect crystal, and any on an element, but not those behind its hull of competing phases."]}}